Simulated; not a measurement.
{"series": "Core levels of the products of the adsorption of SiMeCl3 on bare silicides and aluminides", "what_changes": "the compound", "about": "These values are gathered from the members' own records, and the series may have further members that aren't given here. A pair of members is compared in the methods that have both. The methods disagree on it if two put it in opposite orders, each by more than any stated margin, and it's otherwise too close to tell if one is within that margin. Signs are counted likewise. A percentage is null where the mean size is within the margin. Agreement between methods doesn't show that they're right.", "quantities": [{"quantity": "Si 2p3/2 binding energy from the Fermi level, in eV", "methods_and_checks": ["Plane-wave PAW DFT in VASP 6.6.1, as the difference of total energies with and without a core hole, corrected on a surface for the hole's periodic images. Each functional takes the same structure, which r²SCAN+rVV10 in our DFT code relaxed, mostly from a learned potential's proposal. Each element's binding energies are tied to one measured line, so the functionals' agreement on their size shows little, and it's their changes between members that test them. The runs have a frozen core, and on our test molecules r²SCAN's 2p shifts of Al, Si, P and S were on average 6 to 7% larger than all-electron PySCF's, by up to 0.6 eV, and some metals' were off by as large a share or more. A small shift whose initial- and final-state parts nearly cancel can be off by a larger one. A member with unlike atoms of an element gives the sort that its note names. Unless the quantity names an element, that atom can be of another element from one member to the next, as the one that binds comes first. Outside metals each face has its own zero, its vacuum level, so a change of binding energy between faces includes that of their potentials, and spectra wouldn't show it as it stands. Members can differ in their site and coverage, and their own records have the known errors."], "members": [{"member": "bare C54-TiSi₂(001)", "note": "2p3/2 of Si in CH3Cl2Si, bonded to C and 2 Cl, and to Si of the surface; its sort is unchecked against measurements", "r²SCAN": 101.72, "RPBE": 101.61, "PBEsol": 101.64}, {"member": "bare CoSi₂(111), ending in a Si–Co–Si trilayer", "note": "2p3/2 of Si in CH3Cl2Si, bonded to C and 2 Cl, and to Co of the surface; its sort is unchecked against measurements", "r²SCAN": 101.03, "RPBE": 101.01, "PBEsol": 101.05}, {"member": "bare NiSi(010), in the setting Pnma, whose b is the shortest axis", "note": "2p3/2 of Si in CH3Cl2Si, bonded to C and 2 Cl, and to Si of the surface; its sort is unchecked against measurements", "r²SCAN": 101.37, "RPBE": 101.3, "PBEsol": 101.32}, {"member": "bare NiAl(110)", "note": "2p3/2 of Si in CH3Cl2Si, bonded to C and 2 Cl, and to Ni of the surface; its sort is unchecked against measurements", "r²SCAN": 101.07, "RPBE": 101.03, "PBEsol": 101.07}, {"member": "bare RuAl(110)", "note": "2p3/2 of Si in CH3Si, bonded to C, and to 2 Ru and Al of the surface; its sort is unchecked against measurements", "r²SCAN": 99.4, "RPBE": 99.47, "PBEsol": 99.6}], "agreement": {"margin": 0.1, "all methods": {"on_each_member's_sign": {"agree": 5, "disagree": 0}, "on_each_pair's_order": {"agree": 9, "disagree": 0, "too_close_to_tell": 1}}, "RPBE against r²SCAN": {"on_each_member's_sign": {"agree": 5, "disagree": 0}, "on_each_pair's_order": {"agree": 9, "disagree": 0, "too_close_to_tell": 1}, "mean_difference": -0.034, "mean_absolute_difference_as_percent_of_the_mean_size": 0.1, "mean_absolute_difference_in_changes_between_members_as_percent_of_their_mean_size": 8.2}, "PBEsol against r²SCAN": {"on_each_member's_sign": {"agree": 5, "disagree": 0}, "on_each_pair's_order": {"agree": 9, "disagree": 0, "too_close_to_tell": 1}, "mean_difference": 0.018, "mean_absolute_difference_as_percent_of_the_mean_size": 0.1, "mean_absolute_difference_in_changes_between_members_as_percent_of_their_mean_size": 12.7}}}, {"quantity": "shift from free SiMeCl3's Si bonded to C and 3 Cl, in eV", "methods_and_checks": ["Plane-wave PAW DFT in VASP 6.6.1, as the difference of total energies with and without a core hole, corrected on a surface for the hole's periodic images. Each functional takes the same structure, which r²SCAN+rVV10 in our DFT code relaxed, mostly from a learned potential's proposal. Each element's binding energies are tied to one measured line, so the functionals' agreement on their size shows little, and it's their changes between members that test them. The runs have a frozen core, and on our test molecules r²SCAN's 2p shifts of Al, Si, P and S were on average 6 to 7% larger than all-electron PySCF's, by up to 0.6 eV, and some metals' were off by as large a share or more. A small shift whose initial- and final-state parts nearly cancel can be off by a larger one. A member with unlike atoms of an element gives the sort that its note names. Unless the quantity names an element, that atom can be of another element from one member to the next, as the one that binds comes first. Outside metals each face has its own zero, its vacuum level, so a change of binding energy between faces includes that of their potentials, and spectra wouldn't show it as it stands. Members can differ in their site and coverage, and their own records have the known errors."], "members": [{"member": "bare C54-TiSi₂(001)", "note": "2p3/2 of Si in CH3Cl2Si, bonded to C and 2 Cl, and to Si of the surface; counted from free SiMeCl3's Si bonded to C and 3 Cl; its sort is unchecked against measurements", "r²SCAN": -3.67, "RPBE": -3.66, "PBEsol": -3.52}, {"member": "bare CoSi₂(111), ending in a Si–Co–Si trilayer", "note": "2p3/2 of Si in CH3Cl2Si, bonded to C and 2 Cl, and to Co of the surface; counted from free SiMeCl3's Si bonded to C and 3 Cl; its sort is unchecked against measurements", "r²SCAN": -2.83, "RPBE": -2.87, "PBEsol": -2.76}, {"member": "bare NiSi(010), in the setting Pnma, whose b is the shortest axis", "note": "2p3/2 of Si in CH3Cl2Si, bonded to C and 2 Cl, and to Si of the surface; counted from free SiMeCl3's Si bonded to C and 3 Cl; its sort is unchecked against measurements", "r²SCAN": -3.06, "RPBE": -3.09, "PBEsol": -2.96}, {"member": "bare NiAl(110)", "note": "2p3/2 of Si in CH3Cl2Si, bonded to C and 2 Cl, and to Ni of the surface; counted from free SiMeCl3's Si bonded to C and 3 Cl; its sort is unchecked against measurements", "r²SCAN": -3.26, "RPBE": -3.28, "PBEsol": -3.13}, {"member": "bare RuAl(110)", "note": "2p3/2 of Si in CH3Si, bonded to C, and to 2 Ru and Al of the surface; counted from free SiMeCl3's Si bonded to C and 3 Cl; its sort is unchecked against measurements", "r²SCAN": -5.01, "RPBE": -4.87, "PBEsol": -4.61}], "agreement": {"margin": 0.1, "all methods": {"on_each_member's_sign": {"agree": 5, "disagree": 0}, "on_each_pair's_order": {"agree": 10, "disagree": 0}}, "RPBE against r²SCAN": {"on_each_member's_sign": {"agree": 5, "disagree": 0}, "on_each_pair's_order": {"agree": 10, "disagree": 0}, "mean_difference": 0.012, "mean_absolute_difference_as_percent_of_the_mean_size": 1.3, "mean_absolute_difference_in_changes_between_members_as_percent_of_their_mean_size": 8.0}, "PBEsol against r²SCAN": {"on_each_member's_sign": {"agree": 5, "disagree": 0}, "on_each_pair's_order": {"agree": 10, "disagree": 0}, "mean_difference": 0.17, "mean_absolute_difference_as_percent_of_the_mean_size": 4.8, "mean_absolute_difference_in_changes_between_members_as_percent_of_their_mean_size": 14.3}}}, {"quantity": "Cl 2p3/2 binding energy from the Fermi level, in eV", "methods_and_checks": ["Plane-wave PAW DFT in VASP 6.6.1, as the difference of total energies with and without a core hole, corrected on a surface for the hole's periodic images. Each functional takes the same structure, which r²SCAN+rVV10 in our DFT code relaxed, mostly from a learned potential's proposal. Each element's binding energies are tied to one measured line, so the functionals' agreement on their size shows little, and it's their changes between members that test them. The runs have a frozen core, and on our test molecules r²SCAN's 2p shifts of Al, Si, P and S were on average 6 to 7% larger than all-electron PySCF's, by up to 0.6 eV, and some metals' were off by as large a share or more. A small shift whose initial- and final-state parts nearly cancel can be off by a larger one. A member with unlike atoms of an element gives the sort that its note names. Unless the quantity names an element, that atom can be of another element from one member to the next, as the one that binds comes first. Outside metals each face has its own zero, its vacuum level, so a change of binding energy between faces includes that of their potentials, and spectra wouldn't show it as it stands. Members can differ in their site and coverage, and their own records have the known errors."], "members": [{"member": "bare C54-TiSi₂(001)", "note": "2p3/2 of Cl, bonded to Ti of the surface; its sort is unchecked against measurements", "r²SCAN": 198.18, "RPBE": 198.18, "PBEsol": 198.24}, {"member": "bare CoSi₂(111), ending in a Si–Co–Si trilayer", "note": "2p3/2 of Cl, bonded to Si and Co of the surface; its sort is unchecked against measurements", "r²SCAN": 198.85, "RPBE": 198.88, "PBEsol": 198.94}, {"member": "bare NiSi(010), in the setting Pnma, whose b is the shortest axis", "note": "2p3/2 of Cl, bonded to Si of the surface; its sort is unchecked against measurements", "r²SCAN": 198.74, "RPBE": 198.73, "PBEsol": 198.75}, {"member": "bare NiAl(110)", "note": "2p3/2 of Cl, bonded to Al and 2 Ni of the surface; its sort is unchecked against measurements", "r²SCAN": 198.9, "RPBE": 198.92, "PBEsol": 198.97}, {"member": "bare RuAl(110)", "note": "2p3/2 of Cl, bonded to Al and 2 Ru of the surface; its sort is unchecked against measurements", "r²SCAN": 198.89, "RPBE": 198.93, "PBEsol": 199.0}], "agreement": {"margin": 0.1, "all methods": {"on_each_member's_sign": {"agree": 5, "disagree": 0}, "on_each_pair's_order": {"agree": 7, "disagree": 0, "too_close_to_tell": 3}}, "RPBE against r²SCAN": {"on_each_member's_sign": {"agree": 5, "disagree": 0}, "on_each_pair's_order": {"agree": 7, "disagree": 0, "too_close_to_tell": 3}, "mean_difference": 0.016, "mean_absolute_difference_as_percent_of_the_mean_size": 0.0, "mean_absolute_difference_in_changes_between_members_as_percent_of_their_mean_size": 8.2}, "PBEsol against r²SCAN": {"on_each_member's_sign": {"agree": 5, "disagree": 0}, "on_each_pair's_order": {"agree": 7, "disagree": 0, "too_close_to_tell": 3}, "mean_difference": 0.068, "mean_absolute_difference_as_percent_of_the_mean_size": 0.0, "mean_absolute_difference_in_changes_between_members_as_percent_of_their_mean_size": 14.5}}}, {"quantity": "shift from free SiMeCl3's Cl bonded to Si, in eV", "methods_and_checks": ["Plane-wave PAW DFT in VASP 6.6.1, as the difference of total energies with and without a core hole, corrected on a surface for the hole's periodic images. Each functional takes the same structure, which r²SCAN+rVV10 in our DFT code relaxed, mostly from a learned potential's proposal. Each element's binding energies are tied to one measured line, so the functionals' agreement on their size shows little, and it's their changes between members that test them. The runs have a frozen core, and on our test molecules r²SCAN's 2p shifts of Al, Si, P and S were on average 6 to 7% larger than all-electron PySCF's, by up to 0.6 eV, and some metals' were off by as large a share or more. A small shift whose initial- and final-state parts nearly cancel can be off by a larger one. A member with unlike atoms of an element gives the sort that its note names. Unless the quantity names an element, that atom can be of another element from one member to the next, as the one that binds comes first. Outside metals each face has its own zero, its vacuum level, so a change of binding energy between faces includes that of their potentials, and spectra wouldn't show it as it stands. Members can differ in their site and coverage, and their own records have the known errors."], "members": [{"member": "bare C54-TiSi₂(001)", "note": "2p3/2 of Cl, bonded to Ti of the surface; counted from free SiMeCl3's Cl bonded to Si; its sort is unchecked against measurements", "r²SCAN": -4.34, "RPBE": -4.34, "PBEsol": -4.17}, {"member": "bare CoSi₂(111), ending in a Si–Co–Si trilayer", "note": "2p3/2 of Cl, bonded to Si and Co of the surface; counted from free SiMeCl3's Cl bonded to Si; its sort is unchecked against measurements", "r²SCAN": -2.14, "RPBE": -2.25, "PBEsol": -2.13}, {"member": "bare NiSi(010), in the setting Pnma, whose b is the shortest axis", "note": "2p3/2 of Cl, bonded to Si of the surface; counted from free SiMeCl3's Cl bonded to Si; its sort is unchecked against measurements", "r²SCAN": -2.82, "RPBE": -2.92, "PBEsol": -2.79}, {"member": "bare NiAl(110)", "note": "2p3/2 of Cl, bonded to Al and 2 Ni of the surface; counted from free SiMeCl3's Cl bonded to Si; its sort is unchecked against measurements", "r²SCAN": -2.55, "RPBE": -2.65, "PBEsol": -2.48}, {"member": "bare RuAl(110)", "note": "2p3/2 of Cl, bonded to Al and 2 Ru of the surface; counted from free SiMeCl3's Cl bonded to Si; its sort is unchecked against measurements", "r²SCAN": -2.65, "RPBE": -2.67, "PBEsol": -2.47}], "agreement": {"margin": 0.1, "all methods": {"on_each_member's_sign": {"agree": 5, "disagree": 0}, "on_each_pair's_order": {"agree": 9, "disagree": 0, "too_close_to_tell": 1}}, "RPBE against r²SCAN": {"on_each_member's_sign": {"agree": 5, "disagree": 0}, "on_each_pair's_order": {"agree": 9, "disagree": 0, "too_close_to_tell": 1}, "mean_difference": -0.066, "mean_absolute_difference_as_percent_of_the_mean_size": 2.3, "mean_absolute_difference_in_changes_between_members_as_percent_of_their_mean_size": 6.4}, "PBEsol against r²SCAN": {"on_each_member's_sign": {"agree": 5, "disagree": 0}, "on_each_pair's_order": {"agree": 9, "disagree": 0, "too_close_to_tell": 1}, "mean_difference": 0.092, "mean_absolute_difference_as_percent_of_the_mean_size": 3.2, "mean_absolute_difference_in_changes_between_members_as_percent_of_their_mean_size": 10.3}}}, {"quantity": "C 1s binding energy from the Fermi level, in eV", "methods_and_checks": ["Plane-wave PAW DFT in VASP 6.6.1, as the difference of total energies with and without a core hole, corrected on a surface for the hole's periodic images. Each functional takes the same structure, which r²SCAN+rVV10 in our DFT code relaxed, mostly from a learned potential's proposal. Each element's binding energies are tied to one measured line, so the functionals' agreement on their size shows little, and it's their changes between members that test them. The runs have a frozen core, and on our test molecules r²SCAN's 2p shifts of Al, Si, P and S were on average 6 to 7% larger than all-electron PySCF's, by up to 0.6 eV, and some metals' were off by as large a share or more. A small shift whose initial- and final-state parts nearly cancel can be off by a larger one. A member with unlike atoms of an element gives the sort that its note names. Unless the quantity names an element, that atom can be of another element from one member to the next, as the one that binds comes first. Outside metals each face has its own zero, its vacuum level, so a change of binding energy between faces includes that of their potentials, and spectra wouldn't show it as it stands. Members can differ in their site and coverage, and their own records have the known errors."], "members": [{"member": "bare C54-TiSi₂(001)", "note": "1s of C in CH3Cl2Si, bonded to 3 H and Si; its own record has a doubt; its sort is unchecked against measurements", "r²SCAN": 284.8, "RPBE": 284.77, "PBEsol": 284.78}, {"member": "bare CoSi₂(111), ending in a Si–Co–Si trilayer", "note": "1s of C in CH3Cl2Si, bonded to 3 H and Si; its sort is unchecked against measurements", "r²SCAN": 283.8, "RPBE": 283.88, "PBEsol": 283.9}, {"member": "bare NiSi(010), in the setting Pnma, whose b is the shortest axis", "note": "1s of C in CH3Cl2Si, bonded to 3 H and Si; its sort is unchecked against measurements", "r²SCAN": 284.3, "RPBE": 284.34, "PBEsol": 284.31}, {"member": "bare NiAl(110)", "note": "1s of C in CH3Cl2Si, bonded to 3 H and Si; its sort is unchecked against measurements", "r²SCAN": 283.99, "RPBE": 284.04, "PBEsol": 284.04}, {"member": "bare RuAl(110)", "note": "1s of C in CH3Si, bonded to 3 H and Si; its sort is unchecked against measurements", "r²SCAN": 284.29, "RPBE": 284.34, "PBEsol": 284.36}], "agreement": {"margin": 0.1, "all methods": {"on_each_member's_sign": {"agree": 5, "disagree": 0}, "on_each_pair's_order": {"agree": 9, "disagree": 0, "too_close_to_tell": 1}}, "RPBE against r²SCAN": {"on_each_member's_sign": {"agree": 5, "disagree": 0}, "on_each_pair's_order": {"agree": 9, "disagree": 0, "too_close_to_tell": 1}, "mean_difference": 0.038, "mean_absolute_difference_as_percent_of_the_mean_size": 0.0, "mean_absolute_difference_in_changes_between_members_as_percent_of_their_mean_size": 10.0}, "PBEsol against r²SCAN": {"on_each_member's_sign": {"agree": 5, "disagree": 0}, "on_each_pair's_order": {"agree": 9, "disagree": 0, "too_close_to_tell": 1}, "mean_difference": 0.042, "mean_absolute_difference_as_percent_of_the_mean_size": 0.0, "mean_absolute_difference_in_changes_between_members_as_percent_of_their_mean_size": 13.0}}}, {"quantity": "shift from free SiMeCl3's C bonded to 3 H and Si, in eV", "methods_and_checks": ["Plane-wave PAW DFT in VASP 6.6.1, as the difference of total energies with and without a core hole, corrected on a surface for the hole's periodic images. Each functional takes the same structure, which r²SCAN+rVV10 in our DFT code relaxed, mostly from a learned potential's proposal. Each element's binding energies are tied to one measured line, so the functionals' agreement on their size shows little, and it's their changes between members that test them. The runs have a frozen core, and on our test molecules r²SCAN's 2p shifts of Al, Si, P and S were on average 6 to 7% larger than all-electron PySCF's, by up to 0.6 eV, and some metals' were off by as large a share or more. A small shift whose initial- and final-state parts nearly cancel can be off by a larger one. A member with unlike atoms of an element gives the sort that its note names. Unless the quantity names an element, that atom can be of another element from one member to the next, as the one that binds comes first. Outside metals each face has its own zero, its vacuum level, so a change of binding energy between faces includes that of their potentials, and spectra wouldn't show it as it stands. Members can differ in their site and coverage, and their own records have the known errors."], "members": [{"member": "bare C54-TiSi₂(001)", "note": "1s of C in CH3Cl2Si, bonded to 3 H and Si; counted from free SiMeCl3's C bonded to 3 H and Si; its own record has a doubt; its sort is unchecked against measurements", "r²SCAN": -2.33, "RPBE": -2.4, "PBEsol": -2.31}, {"member": "bare CoSi₂(111), ending in a Si–Co–Si trilayer", "note": "1s of C in CH3Cl2Si, bonded to 3 H and Si; counted from free SiMeCl3's C bonded to 3 H and Si; its sort is unchecked against measurements", "r²SCAN": -1.8, "RPBE": -1.9, "PBEsol": -1.84}, {"member": "bare NiSi(010), in the setting Pnma, whose b is the shortest axis", "note": "1s of C in CH3Cl2Si, bonded to 3 H and Si; counted from free SiMeCl3's C bonded to 3 H and Si; its sort is unchecked against measurements", "r²SCAN": -1.87, "RPBE": -1.95, "PBEsol": -1.89}, {"member": "bare NiAl(110)", "note": "1s of C in CH3Cl2Si, bonded to 3 H and Si; counted from free SiMeCl3's C bonded to 3 H and Si; its sort is unchecked against measurements", "r²SCAN": -2.07, "RPBE": -2.18, "PBEsol": -2.08}, {"member": "bare RuAl(110)", "note": "1s of C in CH3Si, bonded to 3 H and Si; counted from free SiMeCl3's C bonded to 3 H and Si; its sort is unchecked against measurements", "r²SCAN": -1.86, "RPBE": -1.91, "PBEsol": -1.77}], "agreement": {"margin": 0.1, "all methods": {"on_each_member's_sign": {"agree": 5, "disagree": 0}, "on_each_pair's_order": {"agree": 7, "disagree": 0, "too_close_to_tell": 3}}, "RPBE against r²SCAN": {"on_each_member's_sign": {"agree": 5, "disagree": 0}, "on_each_pair's_order": {"agree": 7, "disagree": 0, "too_close_to_tell": 3}, "mean_difference": -0.082, "mean_absolute_difference_as_percent_of_the_mean_size": 4.1, "mean_absolute_difference_in_changes_between_members_as_percent_of_their_mean_size": 11.8}, "PBEsol against r²SCAN": {"on_each_member's_sign": {"agree": 5, "disagree": 0}, "on_each_pair's_order": {"agree": 7, "disagree": 0, "too_close_to_tell": 3}, "mean_difference": 0.008, "mean_absolute_difference_as_percent_of_the_mean_size": 1.8, "mean_absolute_difference_in_changes_between_members_as_percent_of_their_mean_size": 23.6}}}, {"quantity": "shift from the substrate's own line, of a surface atom that the species has changed, in eV", "methods_and_checks": ["Plane-wave PAW DFT in VASP 6.6.1, as the difference of total energies with and without a core hole, corrected on a surface for the hole's periodic images. Each functional takes the same structure, which r²SCAN+rVV10 in our DFT code relaxed, mostly from a learned potential's proposal. Each element's binding energies are tied to one measured line, so the functionals' agreement on their size shows little, and it's their changes between members that test them. The runs have a frozen core, and on our test molecules r²SCAN's 2p shifts of Al, Si, P and S were on average 6 to 7% larger than all-electron PySCF's, by up to 0.6 eV, and some metals' were off by as large a share or more. A small shift whose initial- and final-state parts nearly cancel can be off by a larger one. A member with unlike atoms of an element gives the sort that its note names. Unless the quantity names an element, that atom can be of another element from one member to the next, as the one that binds comes first. Outside metals each face has its own zero, its vacuum level, so a change of binding energy between faces includes that of their potentials, and spectra wouldn't show it as it stands. Members can differ in their site and coverage, and their own records have the known errors."], "members": [{"member": "bare C54-TiSi₂(001)", "note": "2p3/2 of surface Ti bonded to 8 Si, and to Cl of the species; its sort is unchecked against measurements", "r²SCAN": 0.59, "RPBE": 0.54, "PBEsol": 0.54}, {"member": "bare CoSi₂(111), ending in a Si–Co–Si trilayer", "note": "2p3/2 of surface Co bonded to 7 Si, and to Si of the species; its sort is unchecked against measurements", "r²SCAN": 0.28, "RPBE": 0.24, "PBEsol": 0.24}, {"member": "bare NiSi(010), in the setting Pnma, whose b is the shortest axis", "note": "2p3/2 of surface Ni bonded to 4 Si, and to Cl of the species; its sort is unchecked against measurements", "r²SCAN": -0.89, "RPBE": -0.87, "PBEsol": -0.86}, {"member": "bare NiAl(110)", "note": "2p3/2 of surface Ni bonded to 6 Al and 4 Ni, and to Si of the species; its sort is unchecked against measurements", "r²SCAN": 0.68, "RPBE": 0.61, "PBEsol": 0.58}, {"member": "bare RuAl(110)", "note": "3d5/2 of surface Ru bonded to 6 Al and 4 Ru, and to Si and Cl of the species; its sort is unchecked against measurements", "r²SCAN": 0.45, "RPBE": 0.42, "PBEsol": 0.41}], "agreement": {"margin": 0.1, "all methods": {"on_each_member's_sign": {"agree": 5, "disagree": 0}, "on_each_pair's_order": {"agree": 9, "disagree": 0, "too_close_to_tell": 1}}, "RPBE against r²SCAN": {"on_each_member's_sign": {"agree": 5, "disagree": 0}, "on_each_pair's_order": {"agree": 9, "disagree": 0, "too_close_to_tell": 1}, "mean_difference": -0.034, "mean_absolute_difference_as_percent_of_the_mean_size": 7.3, "mean_absolute_difference_in_changes_between_members_as_percent_of_their_mean_size": 5.8}, "PBEsol against r²SCAN": {"on_each_member's_sign": {"agree": 5, "disagree": 0}, "on_each_pair's_order": {"agree": 9, "disagree": 0, "too_close_to_tell": 1}, "mean_difference": -0.04, "mean_absolute_difference_as_percent_of_the_mean_size": 9.0, "mean_absolute_difference_in_changes_between_members_as_percent_of_their_mean_size": 7.8}}}]}